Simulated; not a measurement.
{"formula": "KAg2YCl6", "space_group": "R3", "property": "orbital make-up of the electronic states", "method": {"name": "r²SCAN+rVV10, with Löwdin's projections of the states", "program": "our DFT code", "known_error": "In our tests on 61 crystals, our DFT code and VASP agreed within 0.05 eV on a centre and 1 point on a share nine times in ten, but another choice of orbitals often changes a share by 10 to 60% of itself, and typically moves a centre by 0.1 eV, or by 0.3 for an early metal's d and 0.7 for a metal's p."}, "notes": ["Our DFT code projects the states on free atoms' orbitals, made orthogonal by Löwdin's method, and our own script averages over energy, so counts and shares are approximate.", "A shell's centre is the mean energy of the middle 80% of its filled states, over all its element's atoms, and its marks are the means around their 10% and 90% points. Its count includes its share of the bonds, so a formally empty shell has one too.", "Energies are from the valence-band top, and states are counted down to −12 eV, or −17 for K 3p, Y 4d and Cl 3p. A shell may have gaps between its marks, so its centre is a mean and needn't be a level. Weight in a distant band can pull a mark far out, and the centre too.", "The shares of the highest filled and the lowest empty state are means over any states that are degenerate with them. Those within 0.3 eV can differ, since a flatter band nearby can outweigh that state.", "The d shell of Y is wide enough to take in part of the neighbours' states, so its weight in the filled states can be too high.", "The remaining notes are on the crystal's structure and ground state.", "r²SCAN+rVV10 puts Cu's and Ag's filled d levels too high, so such a compound's gap is typically 1 to 2 eV too narrow, and can close."], "caution": "Some of these results are doubtful; see the notes after them.", "values": {"filled_shells": {"K 3p": {"electrons_per_atom": 6.0, "centre_eV": -12.5, "lower_mark_eV": -12.5, "upper_mark_eV": -12.5}, "Ag 4d": {"electrons_per_atom": 9.9, "centre_eV": -1.9, "lower_mark_eV": -3.6, "upper_mark_eV": -0.6}, "Y 4d": {"electrons_per_atom": 1.6, "centre_eV": null, "lower_mark_eV": null, "upper_mark_eV": -2.0}, "Cl 3p": {"electrons_per_atom": 5.6, "centre_eV": -2.89, "lower_mark_eV": -4.1, "upper_mark_eV": -1.2}}, "shares_within_0.3_eV_of_the_valence_band_top_percent": {"Ag 4d": 52, "Cl 3p": 46, "Y 4d": 1, "the rest": 1}, "shares_within_0.3_eV_of_the_conduction_band_bottom_percent": {"Cl 3p": 5, "Y 4d": 1, "the rest": 93}, "shares_of_the_highest_filled_state_percent": {"Ag 4d": 51, "Cl 3p": 48, "Y 4d": 1, "the rest": 1}, "shares_of_the_lowest_empty_state_percent": {"Cl 3p": 3, "the rest": 97}}, "structure": {"cell": {"a": 6.957, "c": 19.044}, "sites": [["K", "3a", 0, 0, 0], ["Ag", "3a", 0, 0, 0.1921], ["Ag", "3a", 0, 0, 0.7091], ["Y", "3a", 0, 0, 0.5165], ["Cl", "9b", 0.0086, 0.3402, 0.1108], ["Cl", "9b", 0.0713, 0.7214, 0.2717]], "relaxed_in": "r²SCAN+rVV10", "starting_structure": "a calculated one from the Alexandria database"}, "ground_state": {"method": "r²SCAN+rVV10", "program": "our DFT code", "energy_above_hull_meV_per_atom": 45, "magnetic_order": "none"}, "notes_on_the_results": {"notes": ["Part of Y 4d lies far down, among the s bands, which pull its lower mark down to −15.0 eV, and can pull its centre too, which comes out at −4.90 eV, so neither is given as a value.", "The highest energy at which K 3p holds most of the states is −12.46 eV, and the next band begins 7.85 eV above that.", "The rest of the states lies in shells that aren't named, such as most elements' outer s, or in no orbital, as between the atoms. At the conduction-band bottom it is so large that the named shells are a poor description. Most metals' empty p shells aren't projected on, so their neighbours' counts and shares take in part of that weight."]}, "run_times": {"this_property": ["Our DFT code, r²SCAN+rVV10 single point with density of states (10 atoms, 5×5×5 k-mesh, 10×10×10 k-mesh for the density of states): 49 s on 16 vCPUs (Intel Xeon)."]}}